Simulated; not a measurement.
{"formula": "GdY2Mg3ZnGa2", "space_group": "Amm2", "property": "Mössbauer parameters", "of": {"nucleus": "155Gd"}, "method": {"name": "r²SCAN", "program": "dft", "known_error": "In our tests its isomer shifts missed 17 measured ones by 0.02 mm/s on average, of a range of 0.7."}, "notes": ["The parameters are for atoms at rest. Velocities are for the γ ray of 86.5 keV. The coupling is eQVzz, for the ground level's tabulated quadrupole moment Q of +1270 mb (Stone, IAEA, INDC(NDS)-0833, 2021).", "The isomer shift is against a source in SmPd₃, from the density at the nucleus by a straight line that is fitted to the measured shifts of 17 sites. Thirteen of those sites are in closely related silicides, and none is in an oxide. In our tests on three metals, Vzz was 0.4 to 1.6 times the measured one.", "Spin–orbit coupling is left out, which can move the gradients at and beside Gd. In our tests it moved some heavy elements' by next to nothing, and Bi's in Bi₂Se₃ by over half.", "The gradients are those of the magnetic state, whose order, uneven filling of the orbitals or slight distortion can give a site a gradient or an asymmetry that the structure's symmetry forbids.", "Where the asymmetry is near 1, the signs and Vzz's axis say little.", "The remaining notes are on the crystal's structure and ground state.", "r²SCAN can choose the wrong magnetic order in a metal."], "values": {"sites": {"Gd": {"isomer_shift_mm_per_s": 0.39, "quadrupole_coupling_mm_per_s": 4.92, "Vzz_1e21_V_per_m2": 11.2, "asymmetry": 0.97}}}, "structure": {"cell": {"a": 4.387, "b": 12.705, "c": 7.301}, "sites": [["Gd", "2a", 0, 0, 0], ["Y", "4d", 0, 0.2109, 0.3672], ["Mg", "2b", 0.5, 0, 0.3347], ["Mg", "4e", 0.5, 0.1214, 0.6992], ["Zn", "2a", 0, 0, 0.576], ["Ga", "4e", 0.5, 0.1674, 0.0784]], "relaxed_in": "r²SCAN", "starting_structure": "a calculated one from the Open Quantum Materials Database"}, "ground_state": {"method": "r²SCAN", "program": "dft", "energy_above_hull_meV_per_atom": 0, "magnetic_order": "antiferromagnetic"}, "notes_on_the_results": {"notes": ["At Gd the asymmetry is so near 1 that the quadrupole coupling and Vzz have no sign.", "No hyperfine field is given, since in our tests at Eu and Gd its contact part was 3 to 8 times the whole measured field."]}, "run_times": {"this_property": ["r²SCAN single point with electric field gradients, 2 runs (18 atoms, spin-polarised): 4.2 min (224 k-points) and 4.7 min (480 k-points) on 16 vCPUs (Intel Xeon)."]}}